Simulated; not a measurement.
{"formula": "Eu5Cd2Sb5O", "space_group": "Cmcm", "property": "magnetic ground state among collinear orders", "method": {"name": "r²SCAN+rVV10", "program": "dft", "known_error": "On compounds whose moments are Eu's in our tests, it told rightly whether a magnet has a net moment or is an antiferromagnet in 40 of 65, gave a net moment to 25 of the 51 antiferromagnets, and gave moments to all 6 that have no magnetic order. Its competing phases and elements may have used any of our builds. Put on one zero, their energies agreed within 0.13 meV per atom in nine of ten, but about one magnetic run in fifty ended in another state."}, "notes": ["The moments are spins alone, and a site's is that within a sphere whose radius is about 0.4 of its atom's shortest bond.", "A label such as Eu1 counts that element's sites, in the structure's order.", "The values with spin–orbit coupling rest on a further run, with no atom moved and the spins started along c. All the others leave it out.", "The polarisation is averaged over about 0.1 eV.", "r²SCAN can make the volume of a compound of divalent Eu 5% too small."], "caution": "Some of these results are doubtful; see the notes after them.", "values": {"magnetic_order": "ferromagnetic", "kind_of_order_is_decided_in_this_method": true, "net_moment_μB_per_formula_unit": 33.82, "magnetisation_T": 1.09, "site_moments_μB": {"Eu1": 6.77, "Eu2": 6.83, "Eu3": 6.64, "Eu4": 6.45, "Sb1": -0.08, "Sb2": -0.07, "Sb3": -0.06, "O": -0.11}, "spin_polarisation_at_fermi_level_percent": 93, "with_spin_orbit": {"sizes_of_spin_moments_μB": {"Eu": {"from": 6.43, "to": 6.8}}, "net_spin_moment_μB_per_formula_unit": 33.7}, "without_it_on_the_same_k_points": {"sizes_of_spin_moments_μB": {"Eu": {"from": 6.45, "to": 6.84}}, "net_spin_moment_μB_per_formula_unit": 33.82}, "list_of_orders": [{"order": "parallel spins", "energy_meV_per_magnetic_atom": 0}, {"order": "spins opposed in none of the Eu4–Eu4 pairs at 3.59 Å, none of the Eu1–Eu2 pairs at 4.16 Å, all of the Eu2–Eu4 pairs at 4.31 Å and none of the Eu1–Eu3 pairs at 4.33 Å", "energy_meV_per_magnetic_atom": 5.3}, {"order": "spins opposed in none of the Eu4–Eu4 pairs at 3.59 Å, none of the Eu1–Eu2 pairs at 4.16 Å, none of the Eu2–Eu4 pairs at 4.31 Å and all of the Eu1–Eu3 pairs at 4.33 Å", "energy_meV_per_magnetic_atom": 6.5}, {"order": "spins opposed in all of the Eu4–Eu4 pairs at 3.59 Å, none of the Eu1–Eu2 pairs at 4.16 Å, half of the Eu2–Eu4 pairs at 4.31 Å and none of the Eu1–Eu3 pairs at 4.33 Å", "energy_meV_per_magnetic_atom": 13.7}]}, "structure": {"cell": {"a": 4.613, "b": 21.534, "c": 14.562}, "sites": [["Eu", "4a", 0, 0, 0], ["Eu", "4c", 0, 0.093, 0.25], ["Eu", "4c", 0, 0.891, 0.25], ["Eu", "8f", 0, 0.2748, 0.1267], ["Cd", "8f", 0, 0.3703, 0.5851], ["Sb", "4c", 0, 0.7045, 0.25], ["Sb", "8f", 0, 0.151, 0.5205], ["Sb", "8f", 0, 0.4994, 0.6517], ["O", "4c", 0, 0.3405, 0.25]], "relaxed_in": "r²SCAN+rVV10", "starting_structure": "a measured one from the Crystallography Open Database"}, "ground_state": {"method": "r²SCAN+rVV10", "program": "dft", "energy_above_hull_meV_per_atom": 0}, "notes_on_the_results": {"notes": ["By their coarse meshes of k-points, the list's energies can be several meV off.", "This is the lowest state found from 26 collinear starts. The list's distances and energies, per Eu, are from rougher runs with fewer k-points, on the structure relaxed from parallel spins. With the full k-points, and relaxed only where that promised a gain, the best other state lies 5.4 meV per Eu higher. The list leaves out further states, from +7.3 up.", "r²SCAN puts europium's filled 4f states too high, which often closes a gap, and then makes its magnetic order and spin polarisation unreliable. In that functional the crystal's electrons nearly fill whole bands, so the real one may well be a semiconductor.", "Spin–orbit coupling takes the ground state's density of states at the Fermi level from 0.75 to 1.15 per eV per atom. So large a change may come from a sharp peak, and is then unreliable.", "r²SCAN+rVV10 can choose the wrong magnetic order in a metal."]}}